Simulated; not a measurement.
{"formula": "Ba2AlSbTe5", "space_group": "Pnma", "property": "relaxed structure and formation energy", "method": {"name": "r²SCAN+rVV10", "program": "dft"}, "notes": ["A learned potential took the relaxation's first steps, and DFT finished it. No distortion of lower symmetry was looked for, except any that an order of spins or orbitals brings, so the crystal may be unstable against one.", "The values with spin–orbit coupling rest on a further run, with no atom moved. All the others leave it out.", "The hull is built from a list of measured and predicted phases of these elements, in the same method. Most of those were relaxed by a learned potential and then loosely by DFT, which in a few left the potential's cell as it was.", "A label such as Te1 counts that element's sites, in the structure's order.", "The formation energy is relative to bcc Ba, fcc Al, rhombohedral Sb and trigonal Te.", "Our list of phases has no other structure of this formula, so none was compared.", "The gap in r²SCAN+rVV10 is typically 20 to 30% too narrow, by our tests.", "With spin–orbit coupling a gap in r²SCAN+rVV10 is usually too narrow, so it needn't be nearer the real one than the gap without."], "caution": "Some of these results are doubtful; see the notes after them.", "values": {"formation_energy_eV_per_atom": -1.173, "energy_above_hull_meV_per_atom": 0, "cohesive_energy_eV_per_atom": 3.79, "band_gap_eV": 1.72, "gap_is_direct": true, "least_direct_gap_eV": 1.72, "density_g_per_cm3": 5.41, "volume_Å3_per_atom": 36.17, "magnetic_order": "none", "formation_energy_with_spin_orbit_eV_per_atom": -1.164, "band_gap_with_spin_orbit_eV": 1.59, "least_direct_gap_with_spin_orbit_eV": 1.6, "dimensions_of_bonding": 3, "is_polar": false, "nearest_neighbours_Å": {"Al–Te": 2.57, "Sb–Te": 2.8, "Ba–Te": 3.59}, "neighbours": {"Ba": "8 Te at 3.59 to 3.77 Å", "Al": "4 Te (1 at 2.57, 1 at 2.59 and 2 at 2.64 Å) [AlTe₄ tetrahedron, angles 105 to 112°]", "Sb": "6 Te (3 at 2.80 to 2.87 and 3 at 3.42 to 3.60 Å) and 1 Al at 3.58 Å", "Te1": "1 Al at 2.57 Å and 4 Ba (2 at 3.59 and 2 at 3.67 Å)", "Te2": "1 Al at 2.59 Å, 4 Ba (2 at 3.59 and 2 at 3.69 Å) and 1 Sb at 3.60 Å", "Te3": "1 Sb at 2.80 Å and 4 Ba (2 at 3.61 and 2 at 3.64 Å)", "Te4": "1 Al at 2.64 Å, 2 Sb at 2.87 and 3.42 Å and 2 Ba at 3.67 and 3.77 Å"}, "shortest_distances_of_other_pairs_Å": {"Ba–Al": 3.92}, "lowest_mixture_of_other_formulas": [{"formula": "BaSbTe3", "space_group": "P2_12_12_1", "share_of_atoms": 0.417, "formation_energy_eV_per_atom": -0.937, "structure_is_from": "the Materials Project"}, {"formula": "BaAl2Te4", "space_group": "P4/nbm", "share_of_atoms": 0.389, "formation_energy_eV_per_atom": -1.061, "structure_is_from": "the Materials Project"}, {"formula": "BaTe", "space_group": "Fm-3m", "share_of_atoms": 0.167, "formation_energy_eV_per_atom": -2.114, "structure_is_from": "the Materials Project"}, {"formula": "Sb", "share_of_atoms": 0.028}], "energy_above_that_mixture_meV_per_atom": -18}, "structure": {"cell": {"a": 13.664, "b": 9.647, "c": 9.878}, "sites": [["Ba", "8d", 0.1744, 0.0079, 0.1225], ["Al", "4c", 0.3991, 0.25, 0.3331], ["Sb", "4c", 0.4672, 0.25, 0.9836], ["Te", "4c", 0.0071, 0.25, 0.9544], ["Te", "4c", 0.2148, 0.25, 0.3927], ["Te", "4c", 0.2771, 0.25, 0.8788], ["Te", "8d", 0.0608, 0.5337, 0.6794]], "relaxed_in": "r²SCAN+rVV10", "before_relaxation": {"source": "a guess, made by putting other elements into another crystal's structure, and relaxing or resizing it with learned potentials", "space_group": "Pnma", "cell": {"a": 13.72, "b": 9.711, "c": 9.997}, "sites": [["Ba", "8d", 0.1757, 0.0066, 0.1236], ["Al", "4c", 0.4022, 0.25, 0.3346], ["Sb", "4c", 0.47, 0.25, 0.9868], ["Te", "4c", 0.0087, 0.25, 0.9542], ["Te", "4c", 0.2178, 0.25, 0.3911], ["Te", "4c", 0.2809, 0.25, 0.8819], ["Te", "8d", 0.0579, 0.5351, 0.681]]}}, "notes_on_the_results": {"notes": ["Through its 8 Te, Ba shares faces with 2 Ba, edges with 3 Ba, 3 Al and 4 Sb, and corners with 8 Ba. Through its 4 Te, Al shares edges with 6 Ba and 1 Sb, and corners with 3 Sb. Through its 6 Te, Sb shares edges with 8 Ba, 1 Al and 2 Sb, and corners with 3 Al.", "The relaxed crystal is itself among the listed phases, one built by analogy with a form of Ba₂GaSbTe₅.", "No moments survive from a start with parallel spins.", "The band gap is direct, at a point near k = (0.46, 0.44, 0). Here k is in the reciprocal axes of the conventional cell.", "Its band edges weren't searched for again with spin–orbit coupling, so its gap with that may be too wide."], "on_the_method": {"known_error": "On compounds with a large volume per atom in our tests, it missed measured formation enthalpies by 0.06 eV per atom and volumes by 1.7% on average. Its competing phases and elements may have used any of our builds. Put on one zero, their energies agreed within 0.13 meV per atom in nine of ten, but about one magnetic run in fifty ended in another state."}}, "run_times": {"relaxation_and_ground_state": ["The learned potential PET-MAD, first guess at the structure, which DFT may not use (36 atoms): 13 s on 4 vCPUs (AMD EPYC).", "r²SCAN+rVV10 single point (36 atoms, 8 k-points, spin-polarised): 22 s on 16 vCPUs (AMD EPYC).", "r²SCAN+rVV10 single point (36 atoms, 4 k-points): 16 s on 4 vCPUs (AMD EPYC).", "r²SCAN+rVV10 relaxation, 2 runs (36 atoms): 27 s (36 k-points, 2 steps) and 33 s (8 k-points, 8 steps) on 16 vCPUs (AMD EPYC).", "r²SCAN+rVV10 single point with band energies, 4 runs (36 atoms, 8 k-points): from 17 s (bands at 7 k-points) to 67 s (bands at 53 k-points) on 16 vCPUs, summing to 2.9 min.", "r²SCAN+rVV10+SOC single point with band energies (36 atoms, 4 k-points, bands at 14 k-points): 79 s on 16 vCPUs (AMD EPYC).", "Together these used 91 vCPU-minutes."]}}